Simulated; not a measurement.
{"formula": "CuAl3P2Se2", "space_group": "P-4m2", "property": "point defect", "of": {"defect": "Al on Cu's site"}, "method": {"name": "HSE06 supercell at one k-point, with the atoms held where r²SCAN left them after a search in PBEsol, and corrected for its size", "program": "VASP 6.6.1, with our DFT code for the band gap and the permittivities, and pydefect 0.10.1 for the correction"}, "notes": ["Charges from +2 to 0 were calculated, in a supercell of 64 atoms whose images lie 11.0 Å apart. There, at one mean-value k-point, away from Γ, VASP relaxed twelve defect structures with PBEsol, and then, with r²SCAN, the best at each charge that the defect held. A relaxation stops, often at its first step in the second functional, once it is predicted to gain under 4 meV more in the first or 8 meV in the second, and that gain is counted. One that runs out of steps may have up to 50 meV left. The size correction (after Kumagai and Oba) uses a static permittivity of 9.1 to 9.2 by axis.", "Only the nearest neighbours are listed, so longer bonds may be left out.", "The remaining notes are on the crystal's structure and ground state.", "r²SCAN puts Cu's and Ag's filled d levels too high, so such a compound's gap is typically 0.6 to 1.1 eV too narrow, and can close."], "caution": "Some of these results are doubtful; see the notes after them.", "values": {"host_band_gap_eV": 1.91, "stable_charges": null, "transition_levels": [{"charges": "+2/0", "above_valence_band_eV": null, "below_conduction_band_eV": null}]}, "structure": {"cell": {"a": 3.891, "c": 11.126}, "sites": [["Cu", "1a", 0, 0, 0], ["Al", "1d", 0, 0, 0.5], ["Al", "2f", 0.5, 0.5, 0.2558], ["P", "2g", 0, 0.5, 0.3773], ["Se", "2g", 0, 0.5, 0.8731]], "relaxed_in": "r²SCAN", "starting_structure": "a calculated one, made by putting other elements into a structure from the Materials Project or the Crystallography Open Database and relaxing it with the learned potential PET-OMat"}, "ground_state": {"method": "r²SCAN", "program": "our DFT code", "energy_above_hull_meV_per_atom": 6, "magnetic_order": "none"}, "notes_on_the_results": {"notes": ["VASP then ran HSE06 on four of the defect's structures and on the perfect cell, with the atoms held. Those are the states that were stable in r²SCAN or might become so, and the hybrid hasn't tested any other charge. The valence-band top is the perfect cell's highest level, moved by r²SCAN's step from its k-point to the true top, and the gap of 1.9 eV is HSE06's by our DFT code.", "As the Fermi level rises through the gap, the defect's charge seems to go from +2 to 0. (+2/0) isn't settled: at a charge of +1, no state was found that holds its electron, but with a calculated band mass of 0.49 free-electron masses that would be bound too tightly for a hydrogen-like model. Whatever that state's energy, the charges +2 and 0 cross 1.57 eV above the valence-band top and 0.33 eV below the conduction-band bottom. The charge of 0 may not be stable at all, since the state at a charge of +1 may lie lower. No negative state was found to be stable in the gap.", "Counting from the valence-band top, the study from r²SCAN's energies, in the same gap, has (+2/0) at 1.61 eV.", "At a charge of +2, it has 4 Se at 2.40 Å, where Cu had 4 Se at 2.40 Å. At a charge of 0, it has 3 Se at 2.49 Å, 1 Cu at 2.77 Å and 2 Al at 2.80 Å, where Cu had 4 Se at 2.40 Å (of which 1 Se is now 3.80 Å away), and lies 1.5 Å off the site.", "No run was made at a negative charge, since the search stops where PBEsol shows no level of the defect's own for more electrons, so such a state isn't ruled out.", "These further numbers aren't settled. By HSE06's own states, at +2, +1 and 0, (+2/+1) lies 0.05 eV inside the conduction band."], "on_the_method": {"known_error": "This sort of defect wasn't checked systematically, but donors' levels deeper than 0.1 eV were 0.3 eV from measured ones on average, and anion vacancies' 0.5 eV."}}, "run_times": {"this_property": ["Our DFT code, r²SCAN single point (8 atoms, 50 k-points): 7 s on 4 vCPUs (AMD EPYC).", "Our DFT code, HSE06 single point with band energies (8 atoms, 147 k-points, bands at 3 k-points): 71 s on 16 vCPUs (AMD EPYC).", "Our DFT code, r²SCAN single point with band energies (8 atoms, 128 k-points, bands at 4 k-points): 8 s on 4 vCPUs (AMD EPYC).", "Our DFT code, r²SCAN DFPT Γ-point phonons, permittivity and Born charges with their ground state (8 atoms, 128 k-points, further k-points of its own for the field's response): 35 s on 16 vCPUs (AMD EPYC).", "pydefect, finite-size charge corrections, 15 runs: 2 to 3 s each on 4 vCPUs, summing to 32 s.", "Its runs, timed or not, include those on the perfect crystal, and the semilocal search for the defect's structures."]}}